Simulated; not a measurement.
{"material": "amorphous Al₆₇Hf₂₇La₆ oxide", "family": "amorphous high-κ oxides", "design": {"base": "Al", "second": "Hf", "second_percent": 27, "third": "La", "third_percent": 6, "fourth": null, "fourth_percent": 0, "nitrogen": 0}, "nominal_atomic_percent": {"Al": 25.43, "Hf": 10.25, "La": 2.28, "O": 62.05}, "method": "One cell of this glass, which learned potentials quenched from the melt and DFT then relaxed. One cell's values scatter about the glass's. Springs kept the hot anions from pairing. So fast a quench leaves more disorder than a real glass has, and the composition may really crystallise or unmix. VASP then calculated the cells in r²SCAN+rVV10 at one k-point, without spin. A cell counts as relaxed if no force is over 0.15 eV/Å. A learned potential proposes how the ions follow a strain or a field, and directions in which it slides are pinned. That can leave one cell's modulus a fifth too high. The moduli are Voigt's averages, an upper bound. Neighbours are counted within 1.32 times the cation's usual distance to its three nearest anions, and their means are over the cations. The mean bond length averages each kind of bond's median. The formation energy is from the elements' crystals and molecules, whose runs had their own cutoff and k-meshes, with no correction. The electrons' responses are plain r²SCAN's. The spectrum is of independent electrons on a finer mesh, with the empty bands raised by HSE06's shift. Tauc's line is fitted where α is 30,000 to 200,000 per cm, and no gap is given where it ends well below the cells' lowest transitions. The index is at 633 nm, from ε∞ in a finite field, with that spectrum's dispersion.", "check_against_measurements": {"summary": "Against measurements on dense films and bulk glasses of oxides and oxynitrides, this method's mean error, and its root-mean-square error in a change, were: density 1% low and 5% (45 cases); Young's modulus 18% low and 21% (29 cases); index 1% high and 3% (34 cases); dielectric constant κ 3% low and 37% (76 cases); Tauc gap 13% low and 23% (31 cases, and 1 with no value). Over amorphous materials of all sorts, they were 1% high and 2% for 50 bond lengths, and 1% high and 13% for 53 coordination numbers. No formation energy or thermal conductivity was compared.", "properties": {"density": {"bar": "met", "least_change_taken_as_resolved": "12%"}, "Young's modulus": {"bar": "missed, with an error in a change of 21% (23% among films), against a bar of 11% and 64% for predicting no change", "least_change_taken_as_resolved": "26%"}, "refractive index": {"bar": "missed, with an error in a change of 4.1% among films, against a bar of 3.5% and 19% for predicting no change", "least_change_taken_as_resolved": "7%"}, "dielectric constant κ": {"bar": "missed, with an error in a change of 37% (45% among films), against a bar of 15% and 90% for predicting no change", "least_change_taken_as_resolved": "57%"}, "Tauc gap": {"bar": "missed, with an error in a change of 23%, against a bar of 9% and 39% for predicting no change", "least_change_taken_as_resolved": "26%"}, "mean bond length": {"bar": "missed, with an error in a change of 2.7% among films, against a bar of 2% and 22% for predicting no change", "least_change_taken_as_resolved": "4%"}, "mean coordination number": {"bar": "missed, with an error in a change of 13% (15% among films), against a bar of 10% and 69% for predicting no change", "least_change_taken_as_resolved": "17%"}}}, "atoms_in_the_cell": {"Al": 26, "Hf": 11, "La": 2, "O": 64}, "density_g_per_cm3": 5.513, "youngs_modulus_gpa": 138.029, "mean_coordination": 5.282, "mean_bond_length_angstrom": 1.956, "formation_energy_ev_per_atom": -3.389, "static_dielectric_constant": 12.406, "refractive_index": 1.829, "tauc_gap_ev": 6.009, "bulk_modulus_gpa": 114.083, "shear_modulus_gpa": 53.155, "electronic_dielectric_constant": 3.277, "hse06_gap_between_levels_at_gamma_ev": 5.654, "failures": [], "structure_from_the_learned_potential": {"cubic_cell_side_angstrom": 10.616, "positions_angstrom": {"Al": [[1.454, 4.434, 6.986], [4.687, 4.475, 3.552], [2.969, 6.362, 4.993], [6.987, 3.969, 1.692], [9.465, 5.281, 5.018], [0.667, 6.47, 2.435], [6.863, 8.212, 8.801], [8.224, 2.149, 9.154], [2.484, 3.006, 4.882], [6.022, 8.44, 1.382], [3.532, 7.802, 2.678], [10.228, 3.515, 3.012], [4.46, 8.722, 5.693], [7.059, 9.721, 5.099], [10.068, 2.725, 6.165], [2.295, 2.896, 1.643], [9.585, 3.865, 0.082], [0.729, 1.038, 4.039], [7.091, 5.405, 9.338], [7.8, 7.077, 6.222], [2.131, 8.012, 10.542], [4.571, 5.45, 0.949], [5.895, 0.52, 7.219], [2.809, 0.606, 6.622], [6.397, 6.568, 3.887], [8.58, 8.751, 3.008]], "Hf": [[0.2, 8.526, 4.738], [1.772, 8.107, 7.434], [8.183, 1.105, 2.152], [6.053, 0.171, 10.11], [9.342, 10.541, 6.966], [4.035, 6.224, 8.329], [1.69, 4.855, 10.143], [0.558, 0.879, 9.554], [3.008, 0.073, 0.822], [9.622, 6.155, 8.086], [3.529, 2.571, 8.798]], "La": [[9.603, 8.494, 10.556], [4.917, 0.964, 3.669]], "O": [[5.189, 10.039, 1.319], [0.913, 9.959, 3.663], [1.918, 5.934, 7.965], [8.324, 6.705, 9.741], [2.244, 6.741, 3.228], [6.267, 4.986, 2.919], [10.365, 5.014, 9.603], [3.078, 9.506, 6.616], [5.376, 10.262, 5.659], [3.049, 8.064, 9.035], [8.774, 3.849, 1.684], [9.37, 3.506, 4.693], [5.861, 9.688, 8.38], [10.214, 1.035, 5.459], [3.907, 7.148, 6.5], [7.638, 1.178, 0.17], [1.308, 9.669, 10.332], [3.349, 1.468, 2.158], [4.616, 6.106, 4.26], [7.13, 10.554, 3.508], [1.588, 7.339, 5.561], [8.776, 9.087, 4.765], [8.09, 8.362, 7.52], [1.965, 0.999, 8.158], [6.376, 7.974, 5.356], [7.791, 5.96, 4.777], [0.994, 6.814, 0.675], [2.862, 8.729, 1.366], [10.068, 7.74, 2.857], [1.42, 2.825, 3.39], [8.032, 3.878, 9.597], [4.246, 3.093, 4.464], [7.693, 5.727, 7.503], [9.825, 2.231, 10.137], [0.353, 9.373, 6.587], [8.865, 9.857, 1.701], [10.26, 4.604, 6.779], [4.087, 8.779, 3.968], [0.17, 7.713, 8.673], [6.549, 2.369, 2.325], [3.388, 6.0, 10.357], [9.658, 6.865, 6.001], [1.758, 3.551, 8.558], [6.133, 4.857, 0.316], [4.418, 4.285, 8.26], [4.153, 0.9, 9.993], [9.955, 1.687, 2.83], [7.095, 7.828, 2.678], [2.51, 1.127, 4.953], [6.94, 8.839, 10.507], [6.609, 1.527, 8.569], [4.31, 1.446, 7.19], [9.291, 1.942, 7.622], [2.496, 4.764, 5.516], [3.064, 3.361, 0.023], [1.251, 2.845, 6.182], [4.858, 7.113, 1.647], [5.846, 6.766, 8.958], [3.674, 4.436, 2.125], [0.752, 4.012, 1.18], [1.501, 1.425, 0.619], [7.5, 0.283, 6.362], [9.591, 10.347, 8.991], [10.505, 5.272, 3.474]]}}, "structure_relaxed_by_dft": {"cubic_cell_side_angstrom": 10.611, "positions_angstrom": {"Al": [[1.449, 4.425, 6.982], [4.693, 4.467, 3.558], [2.972, 6.354, 4.989], [6.985, 3.973, 1.693], [9.463, 5.269, 5.02], [0.666, 6.458, 2.425], [6.881, 8.2, 8.801], [8.217, 2.137, 9.166], [2.485, 3.003, 4.877], [6.016, 8.435, 1.385], [3.521, 7.812, 2.668], [10.237, 3.518, 3.003], [4.458, 8.716, 5.692], [7.056, 9.715, 5.104], [10.061, 2.707, 6.17], [2.301, 2.903, 1.645], [9.569, 3.88, 0.078], [0.725, 1.031, 4.036], [7.074, 5.401, 9.328], [7.805, 7.086, 6.206], [2.125, 8.019, 10.527], [4.56, 5.446, 0.948], [5.895, 0.521, 7.216], [2.803, 0.606, 6.617], [6.394, 6.562, 3.89], [8.567, 8.746, 3.012]], "Hf": [[0.203, 8.498, 4.73], [1.774, 8.107, 7.427], [8.177, 1.106, 2.16], [6.051, 0.162, 10.1], [9.331, 10.511, 6.974], [4.034, 6.221, 8.325], [1.692, 4.852, 10.131], [0.548, 0.901, 9.54], [3.004, 0.081, 0.805], [9.612, 6.16, 8.084], [3.534, 2.569, 8.794]], "La": [[9.614, 8.496, 10.572], [4.904, 0.951, 3.664]], "O": [[5.176, 10.034, 1.31], [0.904, 9.946, 3.654], [1.92, 5.918, 7.964], [8.308, 6.715, 9.725], [2.24, 6.743, 3.223], [6.265, 4.99, 2.915], [10.358, 5.021, 9.604], [3.081, 9.503, 6.612], [5.372, 10.254, 5.663], [3.049, 8.06, 9.028], [8.773, 3.876, 1.684], [9.376, 3.496, 4.693], [5.873, 9.675, 8.368], [10.203, 1.021, 5.46], [3.904, 7.147, 6.498], [7.626, 1.182, 0.177], [1.307, 9.681, 10.309], [3.355, 1.478, 2.14], [4.621, 6.098, 4.27], [7.133, 10.543, 3.513], [1.599, 7.329, 5.56], [8.766, 9.064, 4.775], [8.107, 8.368, 7.511], [1.958, 0.996, 8.143], [6.37, 7.971, 5.358], [7.8, 5.965, 4.769], [0.998, 6.817, 0.67], [2.85, 8.732, 1.356], [10.054, 7.733, 2.836], [1.421, 2.827, 3.384], [8.026, 3.882, 9.583], [4.246, 3.083, 4.466], [7.677, 5.74, 7.49], [9.812, 2.24, 10.156], [0.352, 9.359, 6.573], [8.852, 9.858, 1.708], [10.247, 4.59, 6.788], [4.078, 8.777, 3.967], [0.178, 7.706, 8.671], [6.552, 2.375, 2.338], [3.387, 5.994, 10.345], [9.671, 6.856, 6.003], [1.757, 3.54, 8.553], [6.125, 4.856, 0.317], [4.427, 4.283, 8.265], [4.159, 0.909, 9.977], [9.951, 1.689, 2.829], [7.082, 7.824, 2.684], [2.503, 1.119, 4.943], [6.934, 8.835, 10.508], [6.61, 1.52, 8.564], [4.309, 1.446, 7.18], [9.307, 1.921, 7.643], [2.492, 4.759, 5.512], [3.073, 3.371, 0.023], [1.25, 2.834, 6.176], [4.844, 7.113, 1.642], [5.84, 6.769, 8.959], [3.666, 4.439, 2.135], [0.754, 4.018, 1.189], [1.503, 1.436, 0.607], [7.496, 0.291, 6.358], [9.574, 10.342, 9.007], [10.502, 5.274, 3.478]]}}, "run_times": ["melt and quench on the learned potential PET-MAD-S 1.6 (with VASP's single points, to correct its pressure), 6 runs (100 to 103 atoms): 7,038 to 11,691 s each on 4 vCPUs (AMD EPYC).", "r²SCAN+rVV10 relaxation in VASP, 6 runs (100 to 103 atoms): 457 to 1,314 s each on 16 vCPUs (AMD EPYC, Intel Xeon).", "r²SCAN response to a field in VASP, 4 runs (100 to 103 atoms): 744 to 1,976 s each on 16 vCPUs (AMD EPYC, Intel Xeon).", "r²SCAN+rVV10 force constants in VASP, 4 runs (100 to 103 atoms): 544 to 917 s each on 16 vCPUs (AMD EPYC, Intel Xeon).", "r²SCAN+rVV10 elastic constants in VASP, 6 runs (100 to 103 atoms): 650 to 1,705 s each on 16 vCPUs (AMD EPYC, Intel Xeon).", "HSE06 levels in VASP, 4 runs (100 to 103 atoms): 253 to 308 s each on 16 vCPUs (AMD EPYC).", "r²SCAN optical spectrum in VASP, 4 runs (100 to 103 atoms): 536 to 695 s each on 16 vCPUs (AMD EPYC, Intel Xeon)."]}